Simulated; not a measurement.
{"formula": "FrP2IO8", "space_group": "C2/m", "property": "refractive index and optical absorption", "method": {"name": "r²SCAN with spin–orbit coupling, by independent particles, with the shift that would give HSE06's gap without the coupling, and without excitons, local fields or phonons", "program": "dft", "known_error": "In our tests it missed 15 measured gaps of compounds of Tl, Pb or Bi by 0.4 eV on average, mostly too low, and eight refractive indices were 4% too high."}, "notes": ["Each transition is smeared by 0.1 eV, which limits how well an onset is placed.", "The onsets share the error of HSE06's gap. In our tests on 150 semiconductors to which it gave 1 to 4 eV, HSE06 missed the measured gap by 0.3 eV on average, and was up to about 1 eV too narrow in ionic ones.", "The remaining notes are on the crystal's structure and ground state.", "Nearly all the compounds of Fr from which the hull is built are copies of like elements' compounds, so a missing competing phase is likelier than usual.", "The gap in r²SCAN is typically 20 to 30% too narrow, by our tests.", "With spin–orbit coupling a gap in r²SCAN is usually too narrow, so it needn't be nearer the real one than the gap without."], "values": {"refractive_index_at_long_wavelengths": 1.9, "electronic_permittivity": 3.59, "refractive_index_at_589_nm": 1.97, "refractive_index_at_589_nm_by_polarisation": {"at 32° from a": 1.9, "along b": 2.0, "at 25° from c": 2.02}, "birefringence_at_long_wavelengths": 0.09, "birefringence_at_589_nm": 0.114, "abbe_number": 14, "onset_of_direct_absorption_at_1_per_μm_eV": 3.57, "onset_above_band_gap_eV": 0.19, "onset_of_direct_absorption_at_10_per_μm_eV": 3.69, "direct_absorption_at_589_nm_per_μm": 0, "efficiency_of_an_ideal_solar_cell_0.5_μm_thick_by_direct_absorption_percent": 0.9}, "structure": {"cell": {"a": 8.34, "b": 5.359, "c": 9.167, "beta": 96.59}, "sites": [["Fr", "2a", 0, 0, 0], ["P", "4i", 0.3769, 0, 0.6843], ["I", "2c", 0, 0, 0.5], ["O", "4i", 0.248, 0, 0.5458], ["O", "4i", 0.3164, 0, 0.8297], ["O", "8j", 0.0137, 0.2654, 0.334]], "relaxed_in": "r²SCAN", "starting_structure": "a guess, made by putting other elements into another crystal's structure, with its cell estimated from like compounds, by learned potentials and a fit to DFT's volumes"}, "ground_state": {"method": "r²SCAN", "program": "dft", "energy_above_hull_meV_per_atom": 25, "magnetic_order": "none"}, "notes_on_the_results": {"notes": ["Every transition is moved up by 0.76 eV, which without the coupling would make the least direct gap 3.90 eV, as in HSE06. The coupling narrows r²SCAN's least direct gap by 0.34 eV, to 2.80 eV, which the shift makes 3.57 eV. It narrows r²SCAN's band gap by 0.26 eV, and the same change turns the 3.63 eV in HSE06 into 3.37 eV.", "The polarisations' onsets lie close together: their spread, from where one reaches 1 per μm to where all do, is 0.03 eV.", "Up to 11 eV, the mean ε₂, smoothed by 0.1 eV, has peaks of 3.5 at 3.9 eV, 3.8 at 4.8 eV and 2.4 at 6.3 eV.", "Without the coupling, by the same functional and shift, absorption would reach 1 per μm at 3.90 eV, which is 0.27 eV above its band gap of 3.63 eV; the spread between polarisations would be 0.23 eV; the index at 589 nm would be 1.96; the Abbe number would be 16.0; a film's efficiency would be 0.1%."]}, "run_times": {"this_property": ["r²SCAN single point (12 atoms, 50 k-points): 17 s on 4 vCPUs (Intel Xeon).", "HSE06 single point with band energies (12 atoms, 50 k-points, bands at 7 k-points): 23 s on 16 vCPUs (Intel Xeon).", "r²SCAN+SOC single point with band energies (12 atoms, 50 k-points, with a search for the band edges over many further k-points): 98 s on 16 vCPUs (AMD EPYC).", "r²SCAN+SOC single point with independent-particle optics (12 atoms, 75 k-points, 2,025-point k-mesh for the optics, 84 empty bands): 26 min on 16 vCPUs (AMD EPYC).", "r²SCAN single point with independent-particle optics (12 atoms, 75 k-points, 2,025-point k-mesh for the optics, 42 empty bands): 3.1 min on 16 vCPUs (Intel Xeon).", "r²SCAN single point with independent-particle optics (12 atoms, 96 k-points, 42 empty bands, k·p interpolation between the k-points): 12 min on 4 vCPUs (Intel Xeon).", "Together these used 9.2 vCPU-hours."]}}